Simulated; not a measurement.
{"formula": "GaSeBr7", "space_group": "Pc", "property": "refractive index and optical absorption", "method": {"name": "r²SCAN+rVV10 by independent particles, moved to HSE06's gap, without excitons, local fields, phonons or spin–orbit coupling", "program": "dft", "known_error": "In our tests on three crystals of molecules or rare-gas atoms the refractive index was 6 to 9% too high, partly because their relaxed cells are denser than the measured ones."}, "notes": ["Local fields, which are strong in a molecule or a molecular ion, would lower the index most along its bonds, and can halve the birefringence.", "The onsets rest on HSE06's gap, which is too narrow in such crystals, and leave out excitons, which lower a real edge and so take back much of that error, or reverse it. In our two tests, that gap lay 0.3 and 0.4 eV above the measured edge of absorption.", "Coordinates of k are in the reciprocal axes of the conventional cell.", "The remaining notes are on the crystal's structure and ground state.", "In a crystal of molecules, the gap in r²SCAN+rVV10 was typically 35 to 45% narrower than by G₀W₀ in our tests."], "caution": "Some of these results are doubtful; see the notes after them.", "structure": {"cell": {"a": 6.513, "b": 6.442, "c": 14.593, "beta": 100.97}, "sites": [["Ga", "2a", 0, 0.0073, 0], ["Se", "2a", 0.2766, 0.4235, 0.163], ["Br", "2a", 0.1247, 0.3731, 0.7649], ["Br", "2a", 0.3389, 0.1273, 1.0004], ["Br", "2a", 0.4743, 0.1945, 0.2706], ["Br", "2a", 0.5469, 0.3615, 0.6341], ["Br", "2a", 0.7782, 0.153, 0.8708], ["Br", "2a", 0.9017, 0.1255, 0.138], ["Br", "2a", 0.9716, 0.3525, 0.49]], "relaxed_in": "r²SCAN+rVV10", "starting_structure": "a measured one from the Crystallography Open Database"}, "values": {"refractive_index_at_long_wavelengths": 2.15, "electronic_permittivity": 4.61, "refractive_index_at_589_nm": 2.32, "refractive_index_at_589_nm_by_polarisation": {"at 23° from c": 2.23, "along b": 2.36, "at 12° from a": 2.37}, "birefringence_at_long_wavelengths": 0.112, "birefringence_at_589_nm": 0.139, "abbe_number": 7.5, "onset_of_direct_absorption_at_1_per_μm_eV": 3.18, "onset_above_band_gap_eV": 0.05, "onset_of_direct_absorption_at_10_per_μm_eV": 3.24, "direct_absorption_at_589_nm_per_μm": 0, "efficiency_of_an_ideal_solar_cell_0.5_μm_thick_by_direct_absorption_percent": 2.9}, "ground_state": {"method": "r²SCAN+rVV10", "program": "dft", "energy_above_hull_meV_per_atom": 0, "magnetic_order": "none"}, "notes_on_the_results": {"notes": ["Every transition is moved up by 0.71 eV, which makes the least direct gap 3.18 eV, as in HSE06. The band gap in HSE06 is 3.12 eV, and without phonons nothing is absorbed between the two.", "The transition across r²SCAN+rVV10's least direct gap, at a point near k = (0.21, 0.29, −0.54), is weak: its Kane energy 2|p|²/m is 0.37 eV, as a mean over polarisations. The first transition at that point whose mean Kane energy is 1 eV or more lies 0.42 eV higher. But absorption is strong just above that gap, so the transition across the least direct gap doesn't describe the edge.", "The polarisations' onsets lie close together: their spread, from where one reaches 1 per μm to where all do, is 0.02 eV.", "Up to 10 eV, the mean ε₂, smoothed by 0.1 eV, has peaks of 8.6 at 3.9 eV, 2.6 at 5.7 eV, 5.3 at 8.2 eV and 5.0 at 8.7 eV.", "Sunlight (AM1.5G) offers 1.3 mA/cm² above the band gap of 3.12 eV, of which a film 500 nm thick on a mirror, with no reflection at its front, absorbs 1.1 by direct transitions. With only the radiative loss of a perfect absorber with that gap, a film's efficiency would be 2.9%.", "Spin–orbit coupling, which is left out, narrows the band gap by 0.09 eV, and may move the onsets by as much."]}, "run_times": {"this_property": ["HSE06 single point with band energies (18 atoms, 18 k-points, bands at 9 k-points): 43 s on 32 vCPUs (Intel Xeon).", "r²SCAN+rVV10 single point with independent-particle optics (18 atoms, 32 k-points, 16-point k-mesh for the optics, 181 bands, k·p interpolation between the k-points): 30 s on 16 vCPUs (AMD EPYC).", "r²SCAN+rVV10 single point with independent-particle optics (18 atoms, 32 k-points, 1 k-point for the optics, 36 empty bands): 30 s on 16 vCPUs (Intel Xeon).", "Together these used 39 vCPU-minutes."]}}